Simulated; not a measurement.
{"formula": "Ca2Rh3Al9", "space_group": "C2/c", "property": "orbital make-up of the electronic states", "method": {"name": "r²SCAN, with Löwdin's projections of the states", "program": "our DFT code", "known_error": "In our tests on 61 crystals, our DFT code and VASP agreed within 0.05 eV on a centre and 1 point on a share nine times in ten, but another choice of orbitals often changes a share by 10 to 60% of itself, and typically moves a centre by 0.1 eV, or by 0.3 for an early metal's d and 0.7 for a metal's p."}, "notes": ["Our DFT code projects the states on free atoms' orbitals, made orthogonal by Löwdin's method, and our own script averages over energy, so counts and shares are approximate.", "A shell's centre is the mean energy of the middle 80% of its filled states, over all its element's atoms, and its marks are the means around their 10% and 90% points. Its count includes its share of the bonds, so a formally empty shell has one too.", "Energies are from the Fermi level, and states are counted down to −12 eV, or −17 for Al 3p. A shell may have gaps between its marks, so its centre is a mean and needn't be a level. Weight in a distant band can pull a mark far out, and the centre too.", "Densities of states are of both spins, and are converged to about 5%, except beside narrow peaks and in dips. Those at the Fermi level are averaged over about 0.1 eV, so beside a steep edge they take in its tail.", "The rest of the states lies in shells that aren't named, such as most elements' outer s, or in no orbital, as between the atoms. Most metals' empty p shells aren't projected on, so their neighbours' counts and shares take in part of that weight.", "The empty d shell of Ca is projected on for the shares, and not for the counts.", "The d shell of Ca is wide enough to take in part of the neighbours' states, so its weight at the Fermi level can be too high."], "values": {"filled_shells": {"Rh 4d": {"electrons_per_atom": 8.5, "centre_eV": -2.95, "lower_mark_eV": -4.7, "upper_mark_eV": -1.4}, "Al 3p": {"electrons_per_atom": 2.2, "centre_eV": -3.23, "lower_mark_eV": -7.2, "upper_mark_eV": -0.6}}, "states_at_the_fermi_level_per_eV_per_atom": 0.37, "mean_states_per_eV_per_atom_in_ranges_from_the_fermi_level": {"−1.5 to 0 eV": 0.49, "−0.3 to 0 eV": 0.34, "0 to 0.3 eV": 0.35, "0 to 1.5 eV": 0.19}, "shares_at_the_fermi_level_percent": {"Al 3p": 52, "Rh 4d": 19, "Ca 3d": 18, "the rest": 12}, "states_at_the_fermi_level_per_eV_per_atom_of_its_element": {"Ca 3d": 0.45, "Rh 4d": 0.32, "Al 3p": 0.3}}, "structure": {"cell": {"a": 13.083, "b": 7.491, "c": 10.576, "beta": 114.24}, "sites": [["Ca", "8f", 0.169, 0.0832, 0.2492], ["Rh", "4c", 0.25, 0.25, 0], ["Rh", "8f", 0.0861, 0.2417, 0.5006], ["Al", "4e", 0, 0.3702, 0.25], ["Al", "8f", 0.0604, 0.0865, 0.9303], ["Al", "8f", 0.0981, 0.4168, 0.0494], ["Al", "8f", 0.1033, 0.3151, 0.7478], ["Al", "8f", 0.2255, 0.4182, 0.4338]], "relaxed_in": "r²SCAN", "starting_structure": "a calculated one from the Alexandria database"}, "ground_state": {"method": "r²SCAN", "program": "our DFT code", "energy_above_hull_meV_per_atom": 12, "magnetic_order": "none"}, "notes_on_the_results": {"notes": ["Within 1.5 eV of the Fermi level the density of states, per eV and atom and averaged over about 0.1 eV, is highest (0.61) at −1.00 eV. Within 1.5 eV of the Fermi level it is lowest (0.035) at the upper end of that range."]}, "run_times": {"this_property": ["Our DFT code, r²SCAN single point with density of states, 2 runs (28 atoms, 144 k-points, 847-point k-mesh for the density of states): 2.8 to 4.8 min each on 16 vCPUs (Intel Xeon).", "Of these, the runs added for the analysis of the shells (methods run: r²SCAN) used 45 vCPU-minutes.", "Of these, the runs added for the analysis of the Fermi level (methods run: r²SCAN) used 77 vCPU-minutes.", "A calculation may also rest on runs that weren't added for it."]}}